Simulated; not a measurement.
{"formula": "Na2Mn2TiSe6", "space_group": "C2/m", "property": "magnetic ground state among collinear orders", "method": {"name": "r²SCAN", "program": "dft", "known_error": "On insulators without a U in our tests, it told rightly whether a magnet has a net moment or is an antiferromagnet in 124 of 135, missed measured ordered moments by 0.4 μB on average, and gave an order to 9 of 22 that really have none. Its competing phases and elements may have used any of our builds. Put on one zero, their energies agreed within 0.13 meV per atom in nine of ten, but about one magnetic run in fifty ended in another state."}, "notes": ["The moments are spins alone, and a site's is that within a sphere whose radius is about 0.4 of its atom's shortest bond.", "A label such as Se2 counts that element's sites, in the structure's order."], "caution": "Some of these results are doubtful; see the notes after them.", "values": {"magnetic_order": "antiferromagnetic", "kind_of_order_is_decided_in_this_method": true, "net_moment_μB_per_formula_unit": 0.0, "site_moments_μB": {"Mn": [3.8, -3.8], "Ti": [0.06, -0.06], "Se2": [0.06, -0.06]}, "list_of_orders": [{"order": "the ground state's order (spins opposed in all of the Mn–Mn pairs at 3.70 Å, half at 3.76 Å, half at 7.28 Å and all at 7.43 Å)", "energy_meV_per_magnetic_atom": -8.3}, {"order": "spins opposed in all of the Mn–Mn pairs at 3.70 Å, half at 3.76 Å, half at 7.28 Å and none at 7.43 Å", "energy_meV_per_magnetic_atom": -7.4}, {"order": "parallel spins", "energy_meV_per_magnetic_atom": 0}, {"order": "spins opposed in none of the Mn–Mn pairs at 3.70 Å, none at 3.76 Å, all at 7.28 Å and all at 7.43 Å", "energy_meV_per_magnetic_atom": 1.0}]}, "structure": {"cell": {"a": 6.664, "b": 10.858, "c": 7.424, "beta": 109.17}, "sites": [["Na", "4g", 0, 0.1691, 0], ["Mn", "4h", 0, 0.3314, 0.5], ["Ti", "2c", 0, 0, 0.5], ["Se", "4i", 0.2701, 0, 0.304], ["Se", "8j", 0.2206, 0.167, 0.711]], "relaxed_in": "r²SCAN", "starting_structure": "a calculated one from the Alexandria database"}, "ground_state": {"method": "r²SCAN", "program": "dft", "energy_above_hull_meV_per_atom": 4}, "notes_on_the_results": {"notes": ["By their coarse meshes of k-points, the list's energies can be several meV off.", "Spins are opposed in all of the Mn–Mn pairs at 3.66 Å and in half at 3.77 Å. The spins form (1 1 −1) layers 1.7 to 3.3 Å apart, two up and two down.", "This is the lowest state found from 12 collinear starts. The list's distances and energies, per Mn, are from rougher runs with fewer k-points, on the structure relaxed from parallel spins. With the two compared states relaxed and with the full k-points, this state lies 9.2 meV per Mn below parallel spins. The list leaves out further states, from +8.1 up.", "Without a U, the gap in r²SCAN of a compound with moments on an open d shell can be several times too narrow."]}}